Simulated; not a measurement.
{"material": "amorphous SiO₂/largely crystalline HfO₂ with an oxide layer of 75% Mo and 25% Ba", "family": "dipole layers between amorphous silica and largely crystalline hafnia", "design": {"dopant": "Mo", "codopant": "Ba", "share": 25}, "added_cations_1e14_per_cm2": {"Ba": 1.81, "Mo": 5.44}, "method": "Learned potentials made this structure. NEP89 quenched the two films, and PET-MAD relaxed them, and then, with every mass set to 25 u, melted the middle of the stack at 5000 K, held it at 3200 K for 4.5 ps, cooled it to 1400 K in 9 ps and then to 100 K, and relaxed it. r²SCAN at 500 eV (PAW, Γ point, dipole correction) then relaxed it for up to 12 steps, towards 0.12 eV/Å. Atoms tagged 0 stayed where the potentials put them, and those tagged 2 moved as one body. The undoped stacks' and crystalline oxides' values were calculated beforehand in the DFT code, with the same PAW files. A threshold shift is the vacuum step of a blank, which is the same stack with a layer of HfO₂, less this stack's.", "check_against_measurements": "This method missed its check: for six elements, differences between mean shifts were 0.32 V off, where 0.25 was allowed and predicting no change gives 0.44. That supports a large change's direction, and not its size. The other quantities are unchecked. No measured shift was compared for Ba. No measured shift was compared for Mo.", "limits": "There is no silicon channel, gate metal or fixed charge, and the layer was put at the interface by hand. The potentials have no explicit long-range electrostatics. PET-MAD's energies favour large dipoles more than r²SCAN's do, so it probably exaggerates differences between layers. The slab's free faces can set its gap. The melt's height is fixed by an assumed volume for each oxide, which the added thickness mostly repeats.", "note": "This is one small glass. Its step scatters from glass to glass by 0.6 to 1.2 V, depending on the layer, so only the mean of many is a prediction. A state's shares are as the DFT code divides it among the atoms, and another division would give other shares.", "zero_of_the_shifts": "The blank only adds HfO₂ to HfO₂, which should shift nothing, yet its vacuum step lies 0.26 ± 0.05 V from that of the stack with no layer, for an unknown cause. So the zero of these shifts is unsure by about that much, and those from the blank were mostly more negative than the measured ones.", "threshold_shift_of_all_cells_V": {"mean": -0.727, "standard_error": 0.089, "cells": 125, "mean_from_the_stack_with_no_layer": -0.458}, "r2SCAN": {"vacuum_step_hafnia_less_silica_eV": -0.726, "slab_gap_eV": 2.594, "highest_filled_state_shares": {"O": 0.95, "Si": 0.0, "Hf": 0.05, "Mo": 0.0, "Ba": 0.0}, "lowest_empty_state_shares": {"O": 0.39, "Si": 0.02, "Hf": 0.01, "Mo": 0.58, "Ba": 0.0}, "threshold_shift_V": -0.774, "largest_force_left_eV_per_angstrom": 0.069, "dopants": {"Ba": {"effective_coordination_number": 8.16, "oxygen_bond_angstrom": 2.853, "share_of_its_oxygens_on_Si": 0.0, "share_of_its_oxygens_on_Hf": 0.74}, "Mo": {"effective_coordination_number": 3.85, "oxygen_bond_angstrom": 1.77, "share_of_its_oxygens_on_Si": 0.17, "share_of_its_oxygens_on_Hf": 0.46}}, "Si_O_Si_bridges": 46, "oxygens_on_one_Si": 4, "O_O_bonds": 0}, "structure_from_the_learned_potentials": {"cell_angstrom": [10.5, 10.5, 31.0], "elements": "O Si O O O O Si O O O Si O O O Si O O Si O Si O Si O O O Si O Si Si O Si Si O O O O Si O O O O O Si O O O O O Si Si Si Si O O O O O O O O Si O O Si Si Si O O Si O Si O O Hf O Hf Hf Hf Hf O Hf O Hf Hf O O Hf O Hf O Hf O Hf O O Hf O O O Hf O Hf O O O O O O O O O O Hf O O O O O O O O O O O Hf Hf Hf O Hf O O Hf O O O O Hf O Hf O Hf O O O O O O O O O O O O O Mo O Mo O Mo O O Mo O O Mo O Ba Ba O O Mo O", "tags": "0101000010011010010001010111010000100011110111101101010110111110100100111122112212211212121122221111122122211221212221111222122111121211122221211111111111111111111111111111", "positions_angstrom": [[2.121, 7.28, 5.416], [7.001, 8.52, 9.983], [10.264, 1.556, 8.151], [2.372, 4.898, 19.672], [2.691, 8.242, 7.905], [8.355, 8.876, 6.97], [4.831, 10.38, 6.299], [0.05, 10.174, 6.19], [5.827, 1.843, 11.295], [6.27, 8.581, 8.538], [0.687, 0.964, 6.927], [2.086, 9.56, 11.824], [1.585, 2.545, 9.944], [10.127, 7.461, 5.787], [1.361, 8.314, 12.554], [0.096, 8.623, 8.202], [5.405, 4.219, 6.565], [5.482, 5.962, 10.334], [1.073, 3.748, 7.755], [0.381, 2.865, 8.91], [3.674, 9.359, 5.721], [9.275, 2.809, 11.288], [3.021, 3.514, 5.892], [8.591, 8.113, 9.979], [0.8, 4.905, 5.432], [4.523, 3.975, 14.442], [3.581, 2.675, 18.497], [5.375, 1.373, 12.834], [0.868, 6.426, 5.999], [6.063, 7.434, 10.723], [1.425, 3.586, 6.18], [3.498, 0.993, 8.522], [4.831, 1.484, 5.825], [4.603, 10.494, 7.892], [6.888, 9.941, 10.69], [6.742, 6.724, 6.808], [9.913, 8.779, 6.74], [4.023, 2.496, 8.124], [3.385, 0.526, 10.064], [1.989, 4.387, 11.768], [6.858, 0.694, 13.086], [0.12, 2.552, 12.129], [6.857, 8.356, 7.052], [4.006, 5.837, 10.954], [2.226, 6.945, 12.513], [9.684, 3.466, 9.837], [8.359, 3.73, 12.223], [1.055, 6.288, 7.618], [3.002, 5.567, 12.176], [7.894, 5.247, 11.94], [1.317, 7.613, 8.508], [9.824, 7.37, 10.751], [0.813, 2.128, 5.777], [10.327, 8.191, 12.065], [2.126, 0.716, 7.67], [4.34, 0.132, 12.618], [6.585, 5.006, 11.016], [6.137, 9.443, 6.056], [8.543, 1.402, 11.001], [0.816, 7.177, 10.013], [3.073, 0.33, 11.634], [2.528, 1.753, 12.208], [3.85, 5.052, 13.45], [5.452, 5.758, 7.179], [7.124, 0.822, 11.449], [3.242, 7.932, 6.387], [4.287, 6.706, 6.572], [8.463, 5.149, 16.083], [4.372, 2.923, 6.581], [5.309, 5.519, 8.785], [1.582, 2.855, 11.538], [9.158, 5.97, 11.206], [5.975, 6.033, 20.305], [9.75, 7.664, 21.677], [2.644, 3.454, 23.563], [4.394, 4.868, 24.049], [2.63, 5.892, 21.398], [6.227, 0.292, 20.879], [4.394, 10.115, 24.063], [6.148, 5.98, 23.769], [6.125, 7.185, 18.585], [9.643, 3.45, 23.567], [0.894, 4.866, 24.049], [2.67, 8.889, 21.438], [1.25, 7.353, 21.891], [2.644, 0.728, 23.767], [9.745, 4.016, 21.199], [4.393, 8.742, 25.534], [0.556, 9.315, 18.494], [7.89, 3.493, 25.522], [6.021, 3.957, 21.276], [5.448, 2.072, 21.273], [9.645, 2.2, 25.151], [2.643, 8.702, 23.579], [4.39, 3.496, 25.52], [0.895, 10.114, 24.063], [6.185, 8.651, 20.128], [2.038, 9.272, 16.924], [7.79, 1.084, 19.869], [9.699, 5.771, 18.504], [4.253, 4.644, 21.926], [7.896, 4.866, 24.052], [0.893, 6.3, 25.58], [7.88, 4.361, 21.889], [4.394, 1.057, 25.579], [6.141, 3.456, 23.565], [6.141, 8.703, 23.579], [1.02, 4.655, 21.972], [7.928, 7.133, 22.127], [0.894, 1.056, 25.581], [0.897, 3.494, 25.52], [1.036, 10.096, 21.886], [2.644, 7.447, 25.158], [4.328, 10.063, 21.855], [7.899, 6.3, 25.583], [9.644, 0.723, 23.772], [6.146, 0.728, 23.769], [2.43, 10.02, 19.382], [2.597, 6.622, 16.094], [2.846, 7.425, 19.884], [9.81, 9.066, 16.9], [9.645, 5.978, 23.765], [9.642, 8.7, 23.578], [4.394, 6.301, 25.578], [9.495, 0.45, 20.722], [7.892, 10.114, 24.065], [6.144, 2.204, 25.15], [5.143, 0.35, 19.085], [6.051, 7.499, 21.731], [4.006, 8.678, 14.858], [0.738, 2.4, 16.065], [2.645, 2.204, 25.148], [4.055, 7.312, 22.023], [2.643, 5.98, 23.764], [4.538, 5.491, 17.949], [10.38, 2.143, 21.17], [2.531, 6.263, 18.298], [7.894, 1.055, 25.584], [9.646, 7.446, 25.158], [0.894, 8.741, 25.534], [6.146, 7.449, 25.16], [7.909, 10.159, 21.948], [7.889, 8.74, 25.536], [6.178, 3.615, 19.238], [4.386, 8.33, 17.854], [3.456, 3.777, 15.697], [0.983, 4.885, 17.339], [7.991, 7.813, 15.006], [7.999, 6.674, 18.335], [10.268, 0.573, 18.831], [7.55, 6.009, 13.314], [8.018, 0.227, 15.587], [9.832, 6.032, 20.467], [6.179, 6.698, 16.395], [8.153, 9.146, 16.229], [6.967, 9.028, 17.511], [7.216, 5.958, 15.2], [0.903, 4.607, 14.484], [3.906, 10.058, 18.122], [5.827, 2.841, 16.731], [9.847, 8.904, 20.122], [2.506, 8.278, 15.487], [0.678, 7.205, 18.31], [9.406, 3.918, 19.172], [1.526, 3.904, 15.885], [4.83, 2.537, 13.781], [8.43, 2.129, 17.566], [2.59, 2.143, 21.203], [5.955, 4.616, 14.851], [3.946, 0.446, 16.692], [4.92, 3.63, 17.968], [1.251, 8.599, 14.176]]}, "structure_after_r2SCAN": {"cell_angstrom": [10.5, 10.5, 31.0], "elements": "O Si O O O O Si O O O Si O O O Si O O Si O Si O Si O O O Si O Si Si O Si Si O O O O Si O O O O O Si O O O O O Si Si Si Si O O O O O O O O Si O O Si Si Si O O Si O Si O O Hf O Hf Hf Hf Hf O Hf O Hf Hf O O Hf O Hf O Hf O Hf O O Hf O O O Hf O Hf O O O O O O O O O O Hf O O O O O O O O O O O Hf Hf Hf O Hf O O Hf O O O O Hf O Hf O Hf O O O O O O O O O O O O O Mo O Mo O Mo O O Mo O O Mo O Ba Ba O O Mo O", "tags": "0101000010011010010001010111010000100011110111101101010110111110100100111122112212211212121122221111122122211221212221111222122111121211122221211111111111111111111111111111", "positions_angstrom": [[2.121, 7.28, 5.416], [7.024, 8.53, 9.989], [10.264, 1.556, 8.151], [2.906, 4.98, 19.802], [2.691, 8.242, 7.905], [8.355, 8.876, 6.97], [4.831, 10.38, 6.299], [0.05, 10.174, 6.19], [5.901, 1.859, 11.344], [6.27, 8.581, 8.538], [0.687, 0.964, 6.927], [2.188, 9.504, 11.858], [1.584, 2.526, 9.94], [10.127, 7.461, 5.787], [1.493, 8.265, 12.638], [0.096, 8.623, 8.202], [5.405, 4.219, 6.565], [5.55, 5.954, 10.332], [1.073, 3.748, 7.755], [0.381, 2.865, 8.91], [3.674, 9.359, 5.721], [9.308, 2.829, 11.312], [3.021, 3.514, 5.892], [8.624, 8.129, 10.072], [0.8, 4.905, 5.432], [4.678, 3.975, 14.5], [4.207, 2.666, 18.781], [5.457, 1.36, 12.873], [0.868, 6.426, 5.999], [6.07, 7.448, 10.714], [1.425, 3.586, 6.18], [3.498, 0.993, 8.522], [4.831, 1.484, 5.825], [4.603, 10.494, 7.892], [6.908, 9.968, 10.66], [6.742, 6.724, 6.808], [9.913, 8.779, 6.74], [4.023, 2.496, 8.124], [3.41, 0.52, 10.068], [2.072, 4.341, 11.78], [6.927, 0.645, 13.1], [0.156, 2.576, 12.143], [6.857, 8.356, 7.052], [4.117, 5.751, 11.009], [2.326, 6.885, 12.51], [9.693, 3.472, 9.846], [8.405, 3.755, 12.255], [1.055, 6.288, 7.618], [3.096, 5.499, 12.215], [7.98, 5.281, 11.946], [1.317, 7.613, 8.508], [9.894, 7.4, 10.821], [0.813, 2.128, 5.777], [10.446, 8.165, 12.155], [2.126, 0.716, 7.67], [4.398, 0.147, 12.633], [6.728, 5.046, 10.944], [6.137, 9.443, 6.056], [8.597, 1.408, 11.032], [0.852, 7.219, 10.024], [3.128, 0.305, 11.648], [2.54, 1.71, 12.213], [3.92, 4.988, 13.5], [5.452, 5.758, 7.179], [7.182, 0.815, 11.467], [3.242, 7.932, 6.387], [4.287, 6.706, 6.572], [8.685, 4.957, 15.863], [4.372, 2.923, 6.581], [5.309, 5.519, 8.785], [1.619, 2.828, 11.539], [9.277, 5.97, 11.242], [6.608, 6.005, 20.515], [10.39, 7.74, 21.886], [3.272, 3.472, 23.763], [5.022, 4.886, 24.249], [3.261, 5.887, 21.577], [6.814, 0.28, 21.045], [5.021, 10.134, 24.263], [6.776, 5.998, 23.969], [6.716, 7.132, 18.754], [10.27, 3.469, 23.767], [1.521, 4.884, 24.249], [3.29, 8.884, 21.647], [1.883, 7.349, 22.084], [3.271, 0.746, 23.967], [10.371, 4.02, 21.421], [5.02, 8.76, 25.734], [1.07, 9.359, 18.593], [8.518, 3.511, 25.722], [6.648, 3.951, 21.474], [6.056, 2.069, 21.422], [10.272, 2.218, 25.351], [3.271, 8.72, 23.779], [5.018, 3.514, 25.72], [1.523, 10.132, 24.263], [6.812, 8.608, 20.295], [2.509, 9.345, 16.98], [8.343, 1.085, 19.998], [10.335, 5.815, 18.806], [4.873, 4.631, 22.104], [8.524, 4.884, 24.252], [1.521, 6.318, 25.78], [8.5, 4.357, 22.091], [5.022, 1.075, 25.779], [6.769, 3.474, 23.765], [6.769, 8.722, 23.779], [1.661, 4.643, 22.162], [8.57, 7.188, 22.335], [1.522, 1.074, 25.781], [1.524, 3.513, 25.72], [1.644, 10.078, 22.082], [3.272, 7.465, 25.358], [4.948, 10.07, 22.041], [8.527, 6.318, 25.783], [10.271, 0.741, 23.972], [6.774, 0.747, 23.969], [2.967, 9.989, 19.488], [3.029, 6.682, 16.245], [3.54, 7.435, 20.113], [10.288, 8.944, 17.044], [10.273, 5.996, 23.965], [10.27, 8.718, 23.778], [5.022, 6.319, 25.778], [10.051, 0.48, 20.846], [8.52, 10.132, 24.265], [6.772, 2.222, 25.35], [5.696, 0.247, 19.26], [6.682, 7.491, 21.924], [4.308, 8.696, 14.856], [0.952, 2.485, 16.279], [3.272, 2.223, 25.348], [4.687, 7.307, 22.249], [3.27, 5.998, 23.964], [5.124, 5.472, 18.17], [10.966, 2.137, 21.348], [3.165, 6.378, 18.487], [8.522, 1.073, 25.784], [10.273, 7.464, 25.358], [1.522, 8.76, 25.734], [6.774, 7.467, 25.36], [8.513, 10.202, 22.124], [8.517, 8.758, 25.736], [6.848, 3.599, 19.415], [4.873, 8.231, 18.026], [3.681, 3.744, 15.793], [1.405, 4.978, 17.496], [8.4, 7.751, 15.101], [8.57, 6.536, 18.428], [10.792, 0.608, 18.947], [7.599, 6.091, 13.281], [8.488, 0.147, 15.741], [10.432, 6.065, 20.741], [6.629, 6.655, 16.552], [8.637, 9.051, 16.341], [7.465, 8.917, 17.642], [7.456, 5.923, 15.201], [1.15, 4.667, 14.653], [4.456, 9.991, 18.277], [6.311, 2.897, 16.871], [10.435, 8.946, 20.289], [2.84, 8.293, 15.553], [1.315, 7.279, 18.582], [10.043, 3.945, 19.396], [1.799, 3.959, 16.042], [4.962, 2.522, 13.847], [8.966, 2.191, 17.686], [3.194, 2.141, 21.421], [6.068, 4.676, 14.895], [4.525, 0.402, 16.862], [5.524, 3.627, 18.215], [1.509, 8.526, 14.266]]}, "run_times": ["melt and quench of 2 cells with the learned potential PET-MAD, 64 runs (172 atoms): 2,215 to 5,011 s each on 4 vCPUs (AMD EPYC, Intel Xeon).", "r²SCAN relaxation, 128 runs (172 atoms): 112 to 2,247 s each on 16 vCPUs (AMD EPYC, Intel Xeon).", "HSE06 single point, 4 runs (172 atoms): 556 to 752 s each on 16 vCPUs (AMD EPYC, Intel Xeon)."]}